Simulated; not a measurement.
{"formula": "Tm2S3", "space_group": "Ia-3", "property": "relaxed structure and formation energy", "method": {"name": "r²SCAN", "program": "our DFT code", "known_error": "On compounds of trivalent lanthanides with 4f in the core in our tests, it missed measured volumes by 1.5% and five formation enthalpies by 0.1 eV per atom on average. Its competing phases and elements may have used any of our builds. Put on one zero, their energies agreed within 0.13 meV per atom in nine of ten, but about one magnetic run in fifty ended in another state."}, "notes": ["A learned potential took the relaxation's first steps, and DFT finished it. No distortion of lower symmetry was looked for, except any that an order of spins or orbitals brings, so the crystal may be unstable against one.", "The hull is built from a list of measured and predicted phases of these elements, in the same method. Most of those were relaxed by a learned potential and then loosely by DFT, which in a few left the potential's cell as it was.", "A label such as Tm1 counts that element's sites, in the structure's order.", "The formation energy is relative to hcp Tm (taken without spin, though weak 5d moments would lower that metal by about 25 meV per atom in r²SCAN with 4f frozen) and orthorhombic S₈.", "Tm is calculated as trivalent, with its 4f electrons held in the core, so their moment and levels are left out. Its PAW file is pslibrary's, regenerated with an added f projector that was set by agreement with VASP.", "Holding 4f in the core leaves false steps in formation energy from one lanthanide to the next. The energy above the hull mostly cancels these steps. A frozen 4f shell overstates the lanthanides' contraction. In our r²SCAN tests against measured cells, insulators' volumes were typically 2% too large with Pr or Nd and 1 to 2% too small with Dy to Tm, against 0.5% too large with Y, La or Lu. Tm's empty 4f level may really lie below the conduction band, and narrow the gap.", "The gap in r²SCAN is usually too narrow, unless a real 4f level lies inside it."], "structure": {"cell": {"a": 12.488}, "sites": [["Tm", "8a", 0, 0, 0], ["Tm", "24d", 0.2981, 0, 0.25], ["S", "48e", 0.0892, 0.1434, 0.6335]], "relaxed_in": "r²SCAN", "before_relaxation": {"source": "a measured one from the Crystallography Open Database", "space_group": "Ia-3", "cell": {"a": 12.489}, "sites": [["Tm", "8a", 0, 0, 0], ["Tm", "24d", 0.2978, 0, 0.25], ["S", "48e", 0.0891, 0.1438, 0.6334]]}}, "values": {"formation_energy_eV_per_atom": -2.408, "energy_above_hull_meV_per_atom": 0, "band_gap_eV": 2.64, "gap_is_direct": true, "least_direct_gap_eV": 2.64, "density_g_per_cm3": 5.92, "volume_Å3_per_atom": 24.34, "magnetic_order_without_4f_moments": "none", "dimensions_of_bonding": 3, "is_polar": false, "nearest_neighbours_Å": {"Tm–S": 2.69}, "neighbours": {"Tm1": "6 S at 2.69 Å [TmS₆ octahedron, angles 83 to 97°]", "Tm2": "6 S (2 at 2.69, 2 at 2.70 and 2 at 2.71 Å)", "S": "4 Tm (2 at 2.69, 1 at 2.70 and 1 at 2.71 Å)"}, "lowest_mixture_of_other_formulas": [{"formula": "Tm15S22", "space_group": "C2/m", "share_of_atoms": 0.911, "formation_energy_eV_per_atom": -2.387, "structure_is_from": "the Materials Project"}, {"formula": "Tm10S19", "space_group": "P4_2/n", "share_of_atoms": 0.089, "formation_energy_eV_per_atom": -2.046, "structure_is_from": "the Materials Project"}], "energy_above_that_mixture_meV_per_atom": -51}, "measured": ["Measured at an unlisted temperature: a = 12.489 Å (Zhurnal Neorganicheskoi Khimii 35, 869, 1990; COD 1537163). The relaxed volume is the same. In the measured cell, the relaxed fractional coordinates put every atom within 0.01 Å of its measured place.", "Measured on Tm2S3 (cubic): band gap 2.43 eV.", "Measured on Tm2S3 (Ho2S3 type, P21/m): density 6.27 g/cm³.", "Measured on Tm2S3 (phase not stated): density 6.27 g/cm³ (pycnometry).", "Measured: volume 24.35 Å³/atom (diffraction)."], "notes_on_the_results": {"notes": ["Through its 6 S, each Tm shares edges with 6 Tm, and corners with 6 Tm (Tm–S–Tm 129 to 130°).", "Another structure of this formula, one built by analogy with a form of Tm₂Se₃, in space group Fddd, lies 1 meV per atom above the crystal, which counts as a tie, and has nearly the same volume.", "The relaxed crystal is itself among the listed phases, one from the Materials Project, and the Materials Project or the COD lists a sample in its space group.", "No moments survive from a start with parallel spins.", "The band gap is direct, at Γ."]}, "run_times": {"relaxation_and_ground_state": ["The learned potential PET-OMat, first guess at the structure, which DFT may not use (40 atoms): 7 s on 4 vCPUs (Intel Xeon).", "Our DFT code, r²SCAN single point, 2 runs (40 atoms): 16 s (3×3×3 k-mesh, spin-polarised) and 17 s (4×4×4 k-mesh) on 16 vCPUs (AMD EPYC).", "Our DFT code, r²SCAN relaxation (40 atoms, 3×3×3 k-mesh, 4 steps): 17 s on 16 vCPUs (AMD EPYC).", "Our DFT code, r²SCAN single point with band energies, 2 runs (40 atoms, 3×3×3 k-mesh): 6 s (bands at 2 k-points) and 13 s (bands at 8 k-points) on 16 vCPUs (AMD EPYC).", "Together these used 19 vCPU-minutes."]}}